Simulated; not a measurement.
{"formula": "RbSb", "space_group": "P2_12_12_1", "property": "band gap", "method": {"name": "HSE06, without phonons or spin–orbit coupling, but for the values that name the coupling", "program": "dft", "known_error": "In our tests on 150 semiconductors to which it gave 1 to 4 eV, HSE06 missed the measured gap by 0.3 eV on average, and was up to about 1 eV too narrow in ionic ones."}, "notes": ["The change that spin–orbit coupling makes to the gap is from HSE06 made self-consistent with it."], "values": {"band_gap_eV": 1.13, "gap_type": "direct", "valence_top_at": "Γ", "conduction_bottom_at": "Γ", "least_direct_gap_eV": 1.13, "band_gap_with_spin_orbit_eV": 1.09, "least_direct_gap_with_spin_orbit_eV": 1.09}, "measured": ["Measured: band gap 0.88 eV."], "structure": {"cell": {"a": 7.188, "b": 7.288, "c": 12.781}, "sites": [["Rb", "4a", 0.0909, 0.101, 0.4177], ["Rb", "4a", 0.1756, 0.3388, 0.7844], ["Sb", "4a", 0.0891, 0.554, 0.533], ["Sb", "4a", 0.177, 0.1694, 0.1214]], "relaxed_in": "r²SCAN+rVV10", "starting_structure": "a measured one from the Crystallography Open Database"}, "ground_state": {"method": "r²SCAN+rVV10", "program": "dft", "energy_above_hull_meV_per_atom": 0, "band_gap_eV": 0.84, "band_gap_with_spin_orbit_eV": 0.81, "magnetic_order": "none"}, "run_times": {"this_property": ["HSE06 single point with band energies (16 atoms, 24 k-points, bands at 2 k-points): 33 s on 32 vCPUs (AMD EPYC).", "HSE06 single point (16 atoms, 8 k-points): 18 s on 16 vCPUs (AMD EPYC).", "HSE06+SOC single point (16 atoms, 8 k-points): 54 s on 32 vCPUs (AMD EPYC).", "Together these used 51 vCPU-minutes."]}}